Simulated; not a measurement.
{"formula": "Ca5Ag4Au", "space_group": "P4/mmm", "property": "electric field gradients and quadrupole couplings", "method": {"name": "r²SCAN", "program": "dft", "known_error": "In our tests on 74 crystals, 83 quadrupole couplings of various elements lay typically 10% from the measured ones, and within 25% four times in five, though small ones can be far off."}, "notes": ["Spin–orbit coupling is left out, which can move the gradients at and beside Au. In our tests it moved some heavy elements' by next to nothing, and Bi's in Bi₂Se₃ by over half."], "caution": "Some of these results are doubtful; see the notes after them.", "values": {"sites": null}, "structure": {"cell": {"a": 3.672, "c": 18.323}, "sites": [["Ca", "1a", 0, 0, 0], ["Ca", "2g", 0, 0, 0.2016], ["Ca", "2g", 0, 0, 0.405], ["Ag", "2h", 0.5, 0.5, 0.1009], ["Ag", "2h", 0.5, 0.5, 0.3019], ["Au", "1d", 0.5, 0.5, 0.5]], "relaxed_in": "r²SCAN", "starting_structure": "a calculated one from the Alexandria database"}, "ground_state": {"method": "r²SCAN", "program": "dft", "energy_above_hull_meV_per_atom": 31, "magnetic_order": "none"}, "notes_on_the_results": {"notes": ["The gradients are for atoms at rest. Vzz is the tensor's principal value of largest size, in 10²¹ V/m², and η its asymmetry. C_Q is the size of eQVzz/h, for ¹⁹⁷Au, which has spin 3/2 and Q = +547 mb (Stone, IAEA, INDC(NDS)-0833, 2021). A site's number counts its element's sites in the structure's order. None is given as a value, since a gradient at Au didn't settle.", "The gradient at Au didn't settle, since its Vzz of about −0.23 changes by 0.80 on a coarser mesh of k-points.", "Vzz at other sites: Ca1 +0.02, Ca2 −0.02, Ca3 +0.25, Ag1 −0.14, Ag2 −0.18. Vzz at Ag is unsure, since it changes much with the k-points.", "At another element's site that isn't called unsure, a coarser mesh of k-points may change the gradient by up to a quarter, or by 0.04 × 10²¹ V/m² where it is small."]}, "run_times": {"this_property": ["r²SCAN single point with electric field gradients, 2 runs (10 atoms, 800 eV cutoff): 31 s (864 k-points) and 51 s (1,536 k-points) on 16 vCPUs (AMD EPYC)."]}}